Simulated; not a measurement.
{"formula": "RbS2IO8", "space_group": "C2/m", "property": "spin–orbit splittings at the band edges", "method": {"name": "r²SCAN with spin–orbit coupling", "program": "dft", "known_error": "In our tests on 11 semiconductors with no atom heavier than tellurium, r²SCAN's split-off energies were typically 5% under the measured ones (in Carrier and Wei, arXiv:cond-mat/0403409), while its gaps are usually too narrow, and its spin splittings have had only one test against measurement (Sakano et al., arXiv:1205.3005)."}, "notes": ["The bands, and so the gap, were made self-consistent with spin–orbit coupling, with no atom moved.", "The crystal has an inversion, which with time reversal keeps every level twofold, so no band's spins are split.", "Coordinates of k are in the reciprocal axes of the conventional cell.", "The remaining notes are on the crystal's structure and ground state.", "The gap in r²SCAN is typically 20 to 30% too narrow, by our tests."], "values": {"r²SCAN_gap_without_the_coupling_eV": 3.16, "r²SCAN_gap_with_the_coupling_eV": 3.09, "valence_top_at": "near k = (0, 0.56, 0)", "conduction_bottom_at": "zone-boundary point k = (0, 0, 0.5)", "valence_spin_splitting_meV": 0, "valence_spin_splitting_coefficient_α_eV_Å": 0, "conduction_spin_splitting_meV": 0, "conduction_spin_splitting_coefficient_α_eV_Å": 0}, "structure": {"cell": {"a": 11.274, "b": 5.21, "c": 8.809, "beta": 123.43}, "sites": [["Rb", "2a", 0, 0, 0], ["S", "4i", 0.4064, 0, 0.2282], ["I", "2c", 0, 0, 0.5], ["O", "4i", 0.2988, 0, 0.268], ["O", "4i", 0.3628, 0, 0.0406], ["O", "8j", 0.0075, 0.269, 0.3209]], "relaxed_in": "r²SCAN", "starting_structure": "a calculated one from the Alexandria database"}, "ground_state": {"method": "r²SCAN", "program": "dft", "energy_above_hull_meV_per_atom": 0, "magnetic_order": "none"}, "notes_on_the_results": {"notes": ["Without the coupling, neither edge is a threefold level that lies clear of the other bands, so no split-off energy is given."]}, "run_times": {"this_property": ["r²SCAN+SOC single point with band energies (12 atoms, 48 k-points, with a search for the band edges over many further k-points): 12 s on 16 vCPUs (AMD EPYC)."]}}